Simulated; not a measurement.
{"formula": "IrSe2F", "space_group": "C2/m", "property": "band gap under pressure", "method": {"name": "r²SCAN, from cells of slightly less and more volume with the shape and atoms relaxed, at 0 K", "program": "dft", "known_error": "In our tests of r²SCAN on nine mostly stiff crystals without moments, the gap's dE/d ln V was on average 1.0 eV from the measured one and its dE/dP 7 meV per GPa, though a soft crystal's error per GPa can be many times that."}, "notes": ["The slopes leave out spin–orbit coupling, which can change them."], "caution": "Some of these results are doubtful; see the notes after them.", "structure": {"cell": {"a": 6.449, "b": 10.098, "c": 4.635, "beta": 95.23}, "sites": [["Ir", "4g", 0, 0.1685, 0], ["Se", "8j", 0.1952, 0.328, 0.291], ["F", "4i", 0.1374, 0, 0.2235]], "relaxed_in": "r²SCAN", "starting_structure": "a calculated one from the Alexandria database"}, "values": {"gap_slope_with_pressure_meV_per_GPa": 1.1, "gap_slope_with_log_volume_eV": -0.09, "least_direct_gap_slope_with_log_volume_eV": 1.46, "hydrostatic_bulk_modulus_GPa": 78.3}, "ground_state": {"method": "r²SCAN", "program": "dft", "energy_above_hull_meV_per_atom": 34, "band_gap_eV": 0.4, "band_gap_with_spin_orbit_eV": 0.41, "magnetic_order": "none"}, "notes_on_the_results": {"notes": ["With 2% less and more volume (steps of 0.02 in ln V), and the shape and atoms relaxed, the pressure changes by +1.63 and −1.50 GPa, which is a bulk modulus of 78.3 GPa. Each 1% of volume changes a by 0.29%, b by 0.40% and c by 0.32%, and the angles too.", "The r²SCAN gap changes by +1 meV when squeezed and by −2 meV when stretched, so dE/d ln V is −0.09 eV and dE/dP is 1.1 meV per GPa.", "The least direct gap changes by −33 meV when squeezed and by +26 meV when stretched, so its dE/d ln V is 1.46 eV and its dE/dP is −18.7 meV per GPa.", "A slope of under 1 eV in the volume is within the method's error, so even its sign is unsure.", "The remaining notes are on the crystal's structure and ground state.", "In r²SCAN, a gap as narrow as this crystal's is often half the real one, or less."]}, "run_times": {"this_property": ["r²SCAN relaxation in a fixed cell, 7 runs (8 atoms, 256 k-points): from 9 s (3 steps) to 24 s (5 steps) on 16 vCPUs (AMD EPYC), summing to 1.8 min.", "r²SCAN single point with band energies, 3 runs (8 atoms, 160 k-points): from 16 s (bands at 81 k-points) to 19 s (bands at 69 k-points) on 4 vCPUs (AMD EPYC), summing to 53 s.", "Together these used 32 vCPU-minutes."]}}